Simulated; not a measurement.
{"film": "ScSi", "face": "ScSi(010)", "precursor": "Sc(acac)3", "co_reactants": ["Si2H6"], "abbreviations": {"Hacac": "acetylacetone (enol), C5H8O2", "acac": "acetylacetonate, C5H7O2"}, "about": "A calculated cycle of thermal atomic layer deposition (ALD), in growth on one face of the film itself, so it says nothing of nucleation on another material. Its values are calculated, and use a measurement only where they say so. The precursor and the process may never have been tried, and volatility wasn't calculated. * marks an adsorbed species, (g) a gas and (s) a solid. Formulas show which atoms are joined, and no multiple bonds.", "caveat": "In rev-vdW-DF2's tests of this slab with Cl, CO and an adatom, a finer k-mesh than the energies' moved an energy of adsorption by up to 0.01 eV (0.6%), a wider cell (where the site was the same) by 0.007 eV (0.3%), and more held layers by 0.02 eV (1.1%), where the percentages are of those energies' mean size. Its low work function can bring the program's warning of density in the vacuum, but 7.5 Å more vacuum moved the energies of HN(CH₃)₂, CH₃ and Br by at most 0.001 eV (0.1% of their binding).", "series": ["Thermal ALD on ScSi(010) with Si2H6, in which the metal's precursor changes", "Thermal ALD on ScSi(010) from Sc(acac)3, in which the co-reactant changes", "Thermal ALD from Sc(acac)3 and Si2H6, in which the film or its face changes"], "conditions": "Sc(acac)3 at 10 Pa for 2 s, then Si2H6 at 100 Pa for 10 s, each followed by 5 s in vacuum.", "method": {"slab": "The slab was cut from the crystal at rev-vdW-DF2's lattice (a = 3.975, b = 9.870, c = 3.658 Å), and is 7.6 Å thick, with its lowest 50% of atoms held and Sc and Si outermost. In rev-vdW-DF2 it had the lowest surface energy of 26 endings of 9 low-index faces that aren't polar, each in its smallest cell, at chemical potentials midway between those of the film's equilibria with its two neighbouring solids.", "dft": "Plane-wave PAW DFT in our DFT code. Each adsorbed fragment and each step was calculated alone on a slab about 11 to 14 Å wide. Learned potentials proposed poses and paths, and rev-vdW-DF2 gave the structures and the adsorbates' harmonic vibrations. r²SCAN+rVV10, optB88-vdW and RPBE are single points on those. optB88-vdW is close kin to rev-vdW-DF2, so their agreement shows little. RPBE has no dispersion, and can leave a molecule unbound on those structures, which acts as a false barrier to its landing, so its kinetics means little for bulky precursors.", "network": "The steps were listed by rule: the loss of each ligand, the scissions of small fragments, chosen transfers of H and of ligands, and the ways to volatile products. A step outside that list may be faster. A metal complex or silane that any of our cycles doses is taken only in the pose in which it lands, even where a step makes it on the face. Some have a form that is lower by 0.2 to about 2 eV, so such a step can be far too slow. A larger ligand breaks down only by the one or two routes that a rough search with the learned potential PET-MAD found easiest, and takes H in one order. That choice matters: for one Ru precursor, adding other cycles' carbon fragments cut the growth 7 to 600 times, and the precursor's own deposition thousands of times.", "rates": "Harmonic transition-state theory, on the adsorbates' own modes less a saddle's lowest, with those under 50 cm⁻¹ raised to that, and ideal gases with their full entropy. There's no tunnelling, and equivalent paths count once. Diffusion and a molecule's landing in its adsorbed state are assumed to have no barrier. An atom joins or leaves a solid, with no barrier, as a bare adatom. On a flat face a lone one usually lies well above the solid, so the last ligand may leave more easily at a real step or island. A metal atom can also do so with one of the face's O, as at a kink, and in a further run with one halogen. Either can give etching, which may or may not be real. Where DFT's layers of a compound film's own elements, or of Al or Zn, gather into islands, atoms also pass straight between those and the solids, which can speed etching as well as growth, though a step's values are a lone adatom's. Other atoms first have to leave theirs.", "simulation": "Our own mean-field rate equations, with 15 sites a nm² and nothing fitted to measurements, ran from the clean face for up to 100 cycles. Residues can go on building up for thousands, so even a growth that isn't marked as still changing may later fall, or stop. By-products never return, one with a metal, Si or B but no C or H leaves no faster than its vapour pressure in that functional allows (where it isn't also a reactant, and the calculated solids and 100 Pa of O2 can make it up; RPBE's is often many powers of ten above the others', and can give false etching), and the face keeps its structure. In a cycle, residues stay on top and block the face, and a solid that their chemical potentials favour is only noted. The precursor was also run by itself, on the steps that all its cycles on this face share, and once more with its metal's carbides, nitrides, oxides and phosphides free to grow and one atomic layer of the film within reach. Any carbon of its own can also become graphite, with no barrier, in a third such run, and in no other. In those three its own O, and its N except on a nitride, are crowded as its other fragments are. No other solid has a surface of its own, so the model can miss the growth of an oxide that ends a real window. The cycles ended sooner only where they repeated exactly, or were very slow to integrate. Any others are marked as still changing if their deposit varied by over 5% plus 0.005 atoms a nm² in the last 30, unless they swing. A swing's mean can depend on the time steps. The metal and each calculated compound of the film's two elements can grow, with no barrier to nucleation or to mixing, though a bare metal atom reaches a compound only through its pure solid, and one atomic layer of the earlier film can react in each cycle, or in the whole of a reactant's run by itself. Many windows rest on that depth. Si or B that nothing takes up stays adsorbed, so its dose limits itself by assumption. Bare foreign adatoms that are under 1e-20 a site name no solid, unless the face also holds islands of them, or bare carbon chains.", "crowding": "A fragment's binding weakens as in DFT's layers of it, or of one with the same two or more atoms other than H, and steeply beyond the densest, which a small cell can make too sharp for a large ligand. Any other, and NH3, is raised by the layer's spreading pressure times its van der Waals footprint, and if it's volatile by at most its binding. Any attraction in DFT's layers is left out, unless single atoms gather into islands. A gas with a calculated vapour pressure counts as volatile above 1e-4 Pa, a sharp switch that can itself start or stop the growth. Only this cycle's own layers lend their curves, so another cycle on this face may crowd the same fragment differently. A molecule that may lie on top of the layer takes almost no room, so one that evaporates slowly can pile up past a layer. A metal complex's saddle is raised as its reactants are, and any other by the mean of its two sides. There are no hydrogen bonds between unlike species, so NH3 and H2O are hindered too much. In 5678 of our rev-vdW-DF2 calculations of a fragment or a saddle in a layer of another, made after this rule was chosen, the mean rise was 0.52 eV, and 0.80 eV by this rule, whose mean error was 0.50 eV (77% of the rises' mean size). 40% of those layers were of O, CO, Cl or F, and 75% on pure metals. A full layer can jam, since a step's products need their whole size in it, which can give a false lack of growth. Growth can be very sensitive to those sizes: making one residue 7% smaller cut one cycle's a hundredfold, and giving fragments that differ only in H their own sizes, in place of one, moved some onsets by over 200 K, in several functionals alike. The model also assumes that H crowds only H, that bare metal atoms crowd only each other, that a co-reactant's own O, N, halogen, Si, B, Al or Zn species crowd only each other (but for O beside a halide or oxide precursor), and that all the rest crowd each other. In DFT's layers those groups do crowd each other. The assumption stands in for a real layer's defects and for reactions on top of it, so the groups' amounts can add up to more than a real face holds. One further run has a single group. Where a layer was calculated in two cells, and its lone fragment binds more strongly in the wider one than in the narrower, that gain is left out, as is any smaller repulsion."}, "checks_against_measurements": ["This model missed our pass mark against published processes (70% of each outcome right, and temperatures within 50 K, better than guessing their median and 75% in order). So did an earlier version, whose cases guided its changes. It ran at its own doses, on flat faces, and is fitted to no case, but wasn't built blind to any. Growth counted, self-limited or not, at any temperature that the paper tried, unless one foreign solid stayed favoured. The figures are rev-vdW-DF2's. Its new cases are too few for a pass. Of 6 processes that grew the metal, it grew it in 3, but all of those are just old cases with one more dose. In 6 that grew an oxide or a nitride, it grew no metal, but nothing else either. For 7 precursors, its temperatures of decomposition were a mean 219 K from the published ones (42% of the absolute temperature; +162 K with its sign), or 120 K (23%; +40 K) if their carbon can become graphite, against 85 K for guessing their median. Many of the published ones are only upper bounds, and one is disputed. On the old cases, which are no test of the changes, it grew the metal in 19 of the 24 that did (RPBE in 4, and rev-vdW-DF2 in 2 if every adsorbate crowds every other), and wrongly in 3 of the 11 that didn't. It was off by 78 K (16%; +58 K) in 18 lowest reported temperatures of growth, against 47 K for guessing, and by 267 K (50%; +255 K) in 8 of decomposition, or 126 K (24%; +37 K) with graphite, against 86 K. Temperatures outside 50 to 650 °C count as those ends, and without graphite 9 of the 15 precursors didn't decompose below 650 °C. Most of the processes that grew the metal burn the ligands of Ru, Rh or Ir, and none confirms the model's growth from a chloride, or of a silicide or an aluminide.", "The model also missed our pass mark on published processes for Co, Cu, Ni, Pt, W and four nitrides, with no silicide or aluminide among them. They were listed beforehand, but the model was then changed after runs on closely related cycles, and a few weren't calculated. In rev-vdW-DF2 it grew the metal in 13 of 15 that did (7 if every adsorbate crowds every other, and 4 in RPBE), though two of those were only a Cu precursor's own decomposition. The count stayed at 13 until more of nitrogen's steps were added, which made it 14, but that came after these results had been seen, so the gain is no test. It grew the metal in just 2 of 12 more that had been set aside as poorer tests. It grew a conducting nitride in 2 of 10 that did, and only from 450 °C. Of 28 that gave an oxide, another nitride or nothing, it wrongly grew the conductor in 11 (4 with that crowding), and nothing in 14. With O₂ or O₃ as the only co-reactant, all 12 processes of Co, Cu, Ni and W really gave oxides, but it gave the metal in 7. It was off by a mean 122 K (23% of the absolute temperature; +89 K with its sign) in 11 lowest reported temperatures of growth, most of all on the nitrides, against 79 K for guessing their median. In 11 temperatures of decomposition, many only bounds and none on Cu or Ni, it was off by 264 K (51%; +264 K), or 135 K (26%; +84 K) with graphite, against 66 K. Those figures count as 650 °C the 2 that didn't grow below that, and the 7 that didn't decompose (1 with graphite).", "Against the tabulated enthalpies of 26 whole reactions of 12 precursors (halides, carbonyls and RuO₄), for each molecule of precursor, the mean absolute error was 1.57 eV (47% of the mean size) in rev-vdW-DF2, 1.59 (47%) in r²SCAN+rVV10, 1.94 (57%) in optB88-vdW and 1.76 (52%) in RPBE. Every one was too far uphill in every method, so the methods' spread doesn't show this error. VASP repeated three of them in all but RPBE, and was a further 0.05 to 0.36 eV uphill (2% to 13% of the error). In rev-vdW-DF2, 93 differences between them of over 0.3 eV (5.1 on average) were 15% off, and 95% had the right sign. So rev-vdW-DF2 missed our pass mark (0.5 eV and 15%). For 3 that burn two precursors' ligands, the mean absolute error was 5.53 eV (8.9% of the mean size) in rev-vdW-DF2, 4.46 (7.1%) in r²SCAN+rVV10, 5.67 (9.1%) in optB88-vdW and 4.88 (7.8%) in RPBE. So rev-vdW-DF2 missed our pass mark (the same).", "Against 15 barriers of small molecules on Ru, Rh, Ir and NiAl, derived from measurements (three are those of functionals that match molecular beams, one of them RPBE), the mean absolute error was 0.41 eV (46% of the mean size) in rev-vdW-DF2, 0.50 (55%) in r²SCAN+rVV10, 0.35 (39%) in optB88-vdW and 0.16 (18%) in RPBE. On average rev-vdW-DF2 put the 7 from the gas 0.56 eV (77%) too low, the 5 splittings on the surface 0.29 eV (31%) too low and the 3 recombinations 0.28 eV (22%) too high. In rev-vdW-DF2, 29 differences between them of over 0.2 eV (0.87 on average) were 58% off, and 86% had the right sign. So rev-vdW-DF2 missed our pass mark (0.2 eV and 25%, with differences under 50% off and 85% right in sign). RPBE met it. Trends between faces are barely tested. No measured case had a halogen, a precursor or a large ligand, or was on Mo or a silicide.", "Against 9 binding energies of H, O and small molecules on Ru, Rh and Ir, derived from measurements, the mean absolute error was 0.33 eV (29% of the mean size) in rev-vdW-DF2, 0.49 (43%) in r²SCAN+rVV10, 0.33 (29%) in optB88-vdW and 0.29 (25%) in RPBE. In rev-vdW-DF2, all of them were too strong. RPBE's error is mostly that of NH₃ and two alkanes, which it binds too weakly or not at all. In rev-vdW-DF2, 7 differences between them of over 0.2 eV (0.61 on average) were 25% off, and 100% had the right sign. So rev-vdW-DF2 missed our pass mark (0.2 eV and 25%, with differences under 50% off and 85% right in sign). Trends between faces are barely tested. No measured case had a halogen, a precursor or a large ligand, or was on Mo or a compound."], "this_network": {"fragments": 87, "steps": {"with a saddle": 117, "with no saddle on their lowest proposed path": 1, "with an estimated top": 2}, "layers": 15}, "how_steps_are_given": "Each functional's list is the reaction energy and the barrier (electronic, in eV), and log10 of the rate constant per second at 200, 300 and 400 °C. All are for the bare face, and count from reactants that lie apart, so crowding changes them. A rate is the constant times each reactant's coverage, and a landing's is for one site at its dose's pressure. The bonds and the prefactor are rev-vdW-DF2's, and the prefactor goes with the electronic barrier at 300 °C. The lists of fastest steps rank only scissions, chosen transfers and desorption, and not additions or most other reverse steps, which may be faster.", "cycle": {"simulation": "rev-vdW-DF2's at 400 °C", "outcome": "no growth of ScSi, with solid SiC favoured", "route": "A closed route for one unit of film, which doesn't run at any useful rate. It's pieced together from the commonest steps in any of that simulation's cycles, with a preference for taking up a co-reactant and for ordinary by-products.", "net": {"reaction": "Sc(acac)3(g) + 1/2 Si2H6(g) → ScSi(s) + 9/4 CH3C(O)CHCCH2(g) + 15/4 CO(g) + 21/4 H2(g)", "electronic energy, and free energy at 200, 300 and 400 °C with each gas at 1 bar, in eV": {"rev-vdW-DF2": [14.62, 6.42, 4.99, 3.55], "r²SCAN+rVV10": [15.88, 7.69, 6.25, 4.82], "optB88-vdW": [14.63, 6.44, 5.01, 3.57], "RPBE": [12.93, 4.74, 3.31, 1.87]}, "agreement": "The functionals agree on the sign at 300 °C, where they differ by up to 2.94 eV, or 60% of its mean size.", "by_other_methods": {"about": "Enthalpy at 298 K, partly from measurement. The gases and the solid's free atoms are in each method, in Gaussians, with rev-vdW-DF2's vibrations. The atoms condense by their elements' measured enthalpies of sublimation (CRC Handbook, 2000), and a compound forms from its elements in rev-vdW-DF2. It has no spin–orbit coupling, whose lowering of a heavy atom would put deposition further downhill. No rate or simulation uses it. Against the tabulated enthalpies of 12 reductions of gaseous halides and oxides by H₂, the mean absolute error was 0.46 eV (20% of the mean size) in ωB97M-V, 0.55 (23%) in ωB97M(2) and 0.35 (15%) in CCSD(T). So ωB97M-V missed our pass mark (0.5 eV and 15%). On the 26 reactions by which the slabs' methods were checked, the mean absolute error was 0.72 eV (21% of the mean size) in ωB97M-V, 0.85 (25%) in ωB97M(2) and 0.32 (9.4%) in CCSD(T). On the 3 that burn ligands, the mean absolute error was 1.68 eV (2.7% of the mean size) in ωB97M-V, 1.68 (2.7%) in ωB97M(2) and 0.32 (2.1%) in CCSD(T) (on the 1 that gave a value). No scored case had Rh or Ir.", "enthalpy_at_25_°C_eV": {"ωB97M-V": 12.72, "ωB97M(2)": 12.74}}}, "doses": [{"dose": "Sc(acac)3", "sum": "Sc(acac)3(g) + Si* → ScSi(s) + 3 CH2C(O)CHC(CH2)O* + 3 H2(g)", "steps": [{"step": "Sc(acac)3(g) → Sc(acac)3*", "rev-vdW-DF2": [-5.42, 0.0, 3.6, 3.6, 3.6], "r²SCAN+rVV10": [-5.61, 0.0, 3.6, 3.6, 3.6], "optB88-vdW": [-5.84, 0.0, 3.6, 3.6, 3.6], "RPBE": [-2.2, 0.0, 3.6, 3.6, 3.6]}, {"step": "Sc(acac)3* → Sc(CH3C(O)CHC(CH2)O)(acac)2* + H*", "rev-vdW-DF2": [-0.34, 0.74, 6.8, 7.9, 8.8], "r²SCAN+rVV10": [-0.44, 0.74, 6.8, 7.9, 8.8], "optB88-vdW": [-0.41, 0.76, 6.6, 7.7, 8.6], "RPBE": [-0.27, 0.88, 5.3, 6.7, 7.7], "bonds_at_the_saddle": "C–H 1.70 Å", "log10_prefactor": 14.5}, {"step": "Sc(CH3C(O)CHC(CH2)O)(acac)2* → Sc(acac)2* + CH3C(O)CHC(CH2)O*", "rev-vdW-DF2": [-0.99, 0.8, 4.4, 5.9, 6.9], "r²SCAN+rVV10": [-0.99, 0.96, 2.7, 4.5, 5.7], "optB88-vdW": [-0.93, 0.83, 4.1, 5.6, 6.7], "RPBE": [-1.01, 0.62, 6.3, 7.4, 8.2], "bonds_at_the_saddle": "Sc–O 4.12 Å", "log10_prefactor": 12.9}, {"step": "Sc(acac)2* → Sc(CH3C(O)CHC(CH2)O)(acac)* + H*", "rev-vdW-DF2": [-0.4, 0.81, 5.7, 7.0, 7.9], "r²SCAN+rVV10": [-0.47, 0.87, 5.1, 6.5, 7.5], "optB88-vdW": [-0.43, 0.82, 5.7, 7.0, 7.9], "RPBE": [-0.39, 0.89, 4.8, 6.3, 7.3], "bonds_at_the_saddle": "C–H 1.70 Å", "log10_prefactor": 14.1}, {"step": "Sc(CH3C(O)CHC(CH2)O)(acac)* → Sc(acac)* + CH3C(O)CHC(CH2)O*", "note": "Its top isn't a converged saddle, but is held where a learned potential's was.", "rev-vdW-DF2": [1.77, 2.2, -10.4, -6.4, -3.6], "r²SCAN+rVV10": [1.78, 2.45, -13.1, -8.6, -5.5], "optB88-vdW": [1.82, 2.2, -10.4, -6.4, -3.6], "RPBE": [1.51, 2.55, -14.2, -9.5, -6.2], "log10_prefactor": 12.9}, {"step": "Sc(acac)* → Sc(CH3C(O)CHC(CH2)O)* + H*", "rev-vdW-DF2": [0.2, 0.8, 5.5, 6.7, 7.6], "r²SCAN+rVV10": [0.3, 0.91, 4.3, 5.7, 6.8], "optB88-vdW": [0.1, 0.81, 5.4, 6.6, 7.5], "RPBE": [0.79, 0.98, 3.5, 5.1, 6.2], "bonds_at_the_saddle": "C–H 1.58 Å", "log10_prefactor": 13.8}, {"step": "Sc(CH3C(O)CHC(CH2)O)* → Sc* + CH3C(O)CHC(CH2)O*", "rev-vdW-DF2": [1.56, 1.9, -7.1, -3.5, -0.9], "r²SCAN+rVV10": [1.59, 1.96, -7.7, -4.0, -1.3], "optB88-vdW": [1.55, 1.86, -6.7, -3.1, -0.6], "RPBE": [1.14, 1.51, -2.9, 0.0, 2.0], "bonds_at_the_saddle": "Sc–O 4.19 Å", "log10_prefactor": 13.3}, {"step": "CH3C(O)CHC(CH2)O* → CH2C(O)CHC(CH2)O* + H*", "times": "3", "rev-vdW-DF2": [-0.09, 0.77, 5.9, 7.0, 7.8], "r²SCAN+rVV10": [-0.08, 0.84, 5.1, 6.4, 7.3], "optB88-vdW": [-0.13, 0.8, 5.6, 6.8, 7.6], "RPBE": [0.09, 1.03, 3.2, 4.8, 5.9], "bonds_at_the_saddle": "C–H 1.70 Å", "log10_prefactor": 13.8}, {"step": "2 H* → H2*", "times": "3", "rev-vdW-DF2": [0.55, 1.13, 2.1, 4.2, 5.7], "r²SCAN+rVV10": [0.62, 1.21, 1.3, 3.5, 5.1], "optB88-vdW": [0.6, 1.19, 1.5, 3.7, 5.2], "RPBE": [0.55, 1.19, 1.5, 3.7, 5.2], "bonds_at_the_saddle": "H–H 1.36 Å", "log10_prefactor": 14.1}, {"step": "H2* → H2(g)", "times": "3", "rev-vdW-DF2": [0.22, 0.22, 11.9, 12.1, 12.3], "r²SCAN+rVV10": [0.24, 0.24, 11.7, 11.9, 12.1], "optB88-vdW": [0.22, 0.22, 11.8, 12.1, 12.2], "RPBE": [0.05, 0.05, 13.0, 13.1, 13.1], "log10_prefactor": 14.0}, {"step": "Sc* → Sc(s)", "reaction_energy_eV": {"rev-vdW-DF2": -1.38, "r²SCAN+rVV10": -1.45, "optB88-vdW": -1.35, "RPBE": -1.39}}, {"step": "Sc(s) + Si* → ScSi(s)", "reaction_energy_eV": {"rev-vdW-DF2": -1.31, "r²SCAN+rVV10": -1.31, "optB88-vdW": -1.24, "RPBE": -1.1}}]}, {"dose": "Si2H6", "sum": "3 CH2C(O)CHC(CH2)O* + 1/2 Si2H6(g) → 9/4 CH3C(O)CHCCH2(g) + 15/4 CO(g) + 9/4 H2(g) + Si*", "steps": [{"step": "CH2C(O)CHC(CH2)O* → CH2CCHC(CH2)O* + O*", "times": "3/4", "rev-vdW-DF2": [0.09, 1.64, -3.8, -0.9, 1.2], "r²SCAN+rVV10": [0.17, 1.86, -6.0, -2.8, -0.4], "optB88-vdW": [-0.01, 1.6, -3.2, -0.5, 1.5], "RPBE": [0.09, 1.86, -6.0, -2.7, -0.4], "bonds_at_the_saddle": "C–O 1.81 Å", "log10_prefactor": 13.6}, {"step": "CH2CCHC(CH2)O* → CH2C(O)CHCCH* + H*", "times": "3/4", "rev-vdW-DF2": [-0.01, 1.08, 2.5, 4.2, 5.5], "r²SCAN+rVV10": [0.04, 1.2, 1.1, 3.1, 4.5], "optB88-vdW": [0.06, 1.2, 1.1, 3.1, 4.5], "RPBE": [0.23, 1.35, -0.5, 1.8, 3.4], "bonds_at_the_saddle": "C–H 1.57 Å", "log10_prefactor": 13.7}, {"step": "CH2C(O)CHCCH* → CH2C(O)CHCC* + H*", "times": "3/4", "rev-vdW-DF2": [0.26, 1.1, 3.4, 5.2, 6.5], "r²SCAN+rVV10": [0.2, 1.13, 3.1, 5.0, 6.3], "optB88-vdW": [0.14, 1.01, 4.3, 5.9, 7.1], "RPBE": [0.19, 1.09, 3.5, 5.3, 6.5], "bonds_at_the_saddle": "C–H 1.78 Å", "log10_prefactor": 14.9}, {"step": "CH2C(O)CHCC* → CH2CCHCC* + O*", "times": "3/4", "rev-vdW-DF2": [0.0, 1.35, -0.5, 1.9, 3.6], "r²SCAN+rVV10": [0.09, 1.44, -1.4, 1.2, 3.0], "optB88-vdW": [-0.08, 1.39, -0.9, 1.6, 3.3], "RPBE": [-0.1, 1.56, -2.7, 0.1, 2.1], "bonds_at_the_saddle": "C–O 1.80 Å", "log10_prefactor": 13.8}, {"step": "CH2CCHCC* → CHCCHCC* + H*", "times": "3/4", "rev-vdW-DF2": [0.14, 1.05, 3.7, 5.4, 6.6], "r²SCAN+rVV10": [0.13, 1.13, 2.8, 4.6, 5.9], "optB88-vdW": [0.11, 1.0, 4.1, 5.7, 6.9], "RPBE": [0.18, 1.02, 4.0, 5.6, 6.8], "bonds_at_the_saddle": "C–H 1.74 Å", "log10_prefactor": 14.6}, {"step": "CHCCHCC* → CCCHCC* + H*", "times": "3/4", "rev-vdW-DF2": [0.07, 0.92, 4.6, 6.1, 7.2], "r²SCAN+rVV10": [0.06, 0.99, 3.8, 5.5, 6.6], "optB88-vdW": [0.01, 0.9, 4.8, 6.3, 7.3], "RPBE": [0.04, 0.96, 4.2, 5.7, 6.9], "bonds_at_the_saddle": "C–H 1.80 Å", "log10_prefactor": 14.2}, {"step": "CCCHCC* → CHCC* + C2*", "times": "3/4", "rev-vdW-DF2": [-0.17, 1.14, 1.6, 3.6, 5.1], "r²SCAN+rVV10": [-0.28, 1.15, 1.6, 3.6, 5.1], "optB88-vdW": [-0.17, 1.2, 1.0, 3.1, 4.6], "RPBE": [-0.07, 1.33, -0.4, 2.0, 3.7], "bonds_at_the_saddle": "C–C 1.84 Å", "log10_prefactor": 13.7}, {"step": "Si2H6(g) → Si2H6*", "times": "1/2", "rev-vdW-DF2": [-1.84, 0.0, 5.0, 5.0, 4.9], "r²SCAN+rVV10": [-1.93, 0.0, 5.0, 5.0, 4.9], "optB88-vdW": [-1.88, 0.0, 5.0, 5.0, 4.9], "RPBE": [-0.96, 0.0, 5.0, 5.0, 4.9]}, {"step": "Si2H6* → SiH3SiH2* + H*", "times": "1/2", "rev-vdW-DF2": [-0.35, 0.22, 11.2, 11.5, 11.8], "r²SCAN+rVV10": [-0.36, 0.27, 10.7, 11.1, 11.4], "optB88-vdW": [-0.38, 0.26, 10.7, 11.1, 11.5], "RPBE": [-0.38, 0.26, 10.7, 11.1, 11.4], "bonds_at_the_saddle": "Si–H 2.04 Å", "log10_prefactor": 13.5}, {"step": "SiH3SiH2* → SiH2* + SiH3*", "times": "1/2", "rev-vdW-DF2": [-0.04, 0.67, 6.1, 7.1, 7.9], "r²SCAN+rVV10": [-0.05, 0.7, 5.7, 6.9, 7.7], "optB88-vdW": [0.02, 0.8, 4.6, 6.0, 6.9], "RPBE": [-0.07, 0.84, 4.2, 5.6, 6.6], "bonds_at_the_saddle": "Si–Si 2.65 Å", "log10_prefactor": 13.0}, {"step": "CHCC* → C2* + CH*", "times": "3/4", "rev-vdW-DF2": [0.28, 1.37, -1.5, 1.0, 2.7], "r²SCAN+rVV10": [0.22, 1.41, -1.9, 0.6, 2.4], "optB88-vdW": [0.27, 1.41, -1.9, 0.6, 2.4], "RPBE": [0.32, 1.49, -2.7, -0.1, 1.8], "bonds_at_the_saddle": "C–C 2.10 Å", "log10_prefactor": 13.0}, {"step": "C2* → 2 C*", "times": "3/2", "rev-vdW-DF2": [1.3, 2.56, -14.0, -9.3, -6.0], "r²SCAN+rVV10": [1.4, 2.66, -15.1, -10.2, -6.8], "optB88-vdW": [1.31, 2.5, -13.4, -8.8, -5.6], "RPBE": [1.6, 2.55, -13.9, -9.2, -5.9], "bonds_at_the_saddle": "C–C 2.31 Å", "log10_prefactor": 13.2}, {"step": "SiH3* → SiH2* + H*", "times": "1/2", "rev-vdW-DF2": [-0.17, 0.23, 10.7, 10.9, 11.1], "r²SCAN+rVV10": [-0.18, 0.24, 10.5, 10.8, 11.0], "optB88-vdW": [-0.1, 0.31, 9.8, 10.2, 10.5], "RPBE": [-0.03, 0.41, 8.7, 9.3, 9.7], "bonds_at_the_saddle": "Si–H 1.97 Å", "log10_prefactor": 12.9}, {"step": "SiH2* → SiH* + H*", "rev-vdW-DF2": [-0.46, 0.2, 11.2, 11.6, 11.8], "r²SCAN+rVV10": [0.22, 11.0, 11.4, 11.7], "optB88-vdW": [-0.5, 0.22, 11.1, 11.5, 11.7], "RPBE": [-0.5, 0.22, 11.0, 11.4, 11.7], "bonds_at_the_saddle": "Si–H 2.05 Å", "log10_prefactor": 13.3}, {"step": "SiH* → Si* + H*", "rev-vdW-DF2": [-0.17, 0.4, 9.0, 9.7, 10.2], "r²SCAN+rVV10": [-0.24, 0.42, 8.8, 9.5, 10.1], "optB88-vdW": [-0.21, 0.41, 8.9, 9.6, 10.1], "RPBE": [-0.25, 0.41, 8.9, 9.6, 10.2], "bonds_at_the_saddle": "Si–H 2.40 Å", "log10_prefactor": 13.2}, {"step": "CH* → C* + H*", "times": "3/4", "rev-vdW-DF2": [0.51, 1.23, 0.9, 3.0, 4.5], "r²SCAN+rVV10": [0.59, 1.33, -0.1, 2.2, 3.8], "optB88-vdW": [0.5, 1.21, 1.2, 3.2, 4.7], "RPBE": [0.7, 1.29, 0.3, 2.5, 4.1], "bonds_at_the_saddle": "C–H 1.84 Å", "log10_prefactor": 13.8}, {"step": "CH2C(O)CHC(CH2)O* + H* → CH3C(O)CHC(CH2)O*", "times": "9/4", "rev-vdW-DF2": [0.09, 0.86, 4.1, 5.6, 6.8], "r²SCAN+rVV10": [0.08, 0.93, 3.3, 5.0, 6.2], "optB88-vdW": [0.13, 0.93, 3.3, 5.0, 6.2], "RPBE": [-0.09, 0.94, 3.2, 4.9, 6.2], "bonds_at_the_saddle": "C–H 1.70 Å", "log10_prefactor": 13.2}, {"step": "CH3C(O)CHC(CH2)O* → CH3C(O)CHCCH2* + O*", "times": "9/4", "rev-vdW-DF2": [-0.09, 1.23, 0.2, 2.4, 3.9], "r²SCAN+rVV10": [0.0, 1.3, -0.6, 1.7, 3.4], "optB88-vdW": [-0.17, 1.28, -0.3, 1.9, 3.5], "RPBE": [-0.14, 1.56, -3.3, -0.5, 1.5], "bonds_at_the_saddle": "C–O 1.73 Å", "log10_prefactor": 13.2}, {"step": "CH3C(O)CHCCH2* → CH3C(O)CHCCH2(g)", "times": "9/4", "rev-vdW-DF2": [3.72, 3.72, -19.8, -13.1, -8.3], "r²SCAN+rVV10": [3.95, 3.95, -22.3, -15.1, -10.0], "optB88-vdW": [3.85, 3.85, -21.2, -14.2, -9.3], "RPBE": [2.54, 2.54, -7.3, -2.7, 0.5], "log10_prefactor": 19.6}, {"step": "C* + O* → CO*", "times": "15/4", "rev-vdW-DF2": [0.41, 1.06, 1.9, 3.9, 5.2], "r²SCAN+rVV10": [0.43, 1.08, 1.7, 3.7, 5.0], "optB88-vdW": [0.49, 1.05, 2.0, 3.9, 5.3], "RPBE": [0.2, 0.97, 2.8, 4.6, 5.9], "bonds_at_the_saddle": "C–O 1.99 Å", "log10_prefactor": 13.2}, {"step": "CO* → CO(g)", "times": "15/4", "rev-vdW-DF2": [1.67, 1.67, -1.0, 1.9, 4.0], "r²SCAN+rVV10": [1.74, 1.74, -1.8, 1.3, 3.5], "optB88-vdW": [1.69, 1.69, -1.3, 1.8, 3.9], "RPBE": [1.16, 1.16, 4.4, 6.4, 7.8], "log10_prefactor": 16.6}, {"step": "2 H* → H2*", "times": "9/4", "values": "as above"}, {"step": "H2* → H2(g)", "times": "9/4", "values": "as above"}]}]}, "competing_reactions": {"fastest_steps_of_each_reactant_and_ligand": {"Sc(acac)3*": [{"step": "Sc(acac)3* → Sc(CH3C(O)CHC(CH2)O)(acac)2* + H*", "values": "as above"}, {"step": "Sc(acac)3* → Sc(acac)2* + acac*", "rev-vdW-DF2": [-0.85, 0.88, 4.7, 6.4, 7.5], "r²SCAN+rVV10": [-0.88, 1.04, 3.1, 5.0, 6.4], "optB88-vdW": [-0.78, 0.9, 4.6, 6.2, 7.4], "RPBE": [-0.73, 0.71, 6.6, 7.9, 8.8], "bonds_at_the_saddle": "Sc–O 3.80 Å", "log10_prefactor": 14.1}, {"step": "Sc(acac)3* + H* → Sc(acac)2* + Hacac*", "rev-vdW-DF2": [-0.1, -14.8, -9.9, -6.4], "r²SCAN+rVV10": [-0.08, 2.81, -16.6, -11.3, -7.6], "optB88-vdW": [0.04, 2.78, -16.3, -11.1, -7.4], "RPBE": [0.09, 2.8, -16.5, -11.3, -7.6], "bonds_at_the_saddle": "Sc–O 4.11 Å, O–H 1.32 Å", "log10_prefactor": 13.4}, {"step": "Sc(acac)3* → Sc(acac)3(g)", "rev-vdW-DF2": [5.42, 5.42, -36.0, -25.8, -18.7], "r²SCAN+rVV10": [5.61, 5.61, -38.0, -27.4, -20.1], "optB88-vdW": [5.84, 5.84, -40.5, -29.5, -21.8], "RPBE": [2.2, 2.2, -1.7, 2.5, 5.4], "log10_prefactor": 21.8}], "Si2H6*": [{"step": "Si2H6* → SiH3SiH2* + H*", "values": "as above"}, {"step": "Si2H6* → 2 SiH3*", "rev-vdW-DF2": [-0.21, 8.1, 9.0, 9.7], "r²SCAN+rVV10": [-0.23, 0.62, 7.0, 8.1, 8.9], "optB88-vdW": [-0.27, 8.1, 9.1, 9.7], "RPBE": [-0.43, 0.45, 8.8, 9.7, 10.2], "bonds_at_the_saddle": "Si–Si 3.72 Å", "log10_prefactor": 13.6}, {"step": "Si2H6* → Si2H6(g)", "rev-vdW-DF2": [1.84, 1.84, -2.3, 1.1, 3.5], "r²SCAN+rVV10": [1.93, 1.93, -3.2, 0.4, 2.9], "optB88-vdW": [1.88, 1.88, -2.7, 0.8, 3.2], "RPBE": [0.96, 0.96, 7.0, 8.8, 10.1], "log10_prefactor": 17.3}], "acac*": [{"step": "acac* → CH3C(O)CHC(CH2)O* + H*", "rev-vdW-DF2": [-0.48, 0.62, 7.4, 8.3, 9.0], "r²SCAN+rVV10": [-0.55, 0.7, 6.5, 7.6, 8.4], "optB88-vdW": [-0.56, 0.6, 7.6, 8.5, 9.1], "RPBE": [-0.55, 0.67, 6.8, 7.8, 8.6], "bonds_at_the_saddle": "C–H 1.61 Å", "log10_prefactor": 13.7}]}, "the_precursor_alone": {"about": "One dose and purge of the precursor on the clean face at 400 °C, in rev-vdW-DF2's simulation.", "gases_given_off_less_taken_up_per_nm2": {"H2(g)": 1.6, "Sc(acac)3(g)": -1.0}, "left_on_each_nm2": {"Sc(CH3C(O)CHC(CH2)O)(acac)*": 1.0, "CH2C(O)CHC(CH2)O*": 1.0}, "one_of_its_routes": "Sc(acac)3(g) → Sc(CH3C(O)CHC(CH2)O)(acac)* + CH2C(O)CHC(CH2)O* + 3/2 H2(g)", "steps": [{"step": "Sc(acac)3(g) → Sc(acac)3*", "values": "as above"}, {"step": "Sc(acac)3* → Sc(CH3C(O)CHC(CH2)O)(acac)2* + H*", "values": "as above"}, {"step": "Sc(CH3C(O)CHC(CH2)O)(acac)2* → Sc(acac)2* + CH3C(O)CHC(CH2)O*", "values": "as above"}, {"step": "Sc(acac)2* → Sc(CH3C(O)CHC(CH2)O)(acac)* + H*", "values": "as above"}, {"step": "CH3C(O)CHC(CH2)O* → CH2C(O)CHC(CH2)O* + H*", "values": "as above"}, {"step": "2 H* → H2*", "times": "3/2", "values": "as above"}, {"step": "H2* → H2(g)", "times": "3/2", "values": "as above"}]}, "by_thermodynamics": {"about": "Each reactant's most favourable overall reaction by itself or with the film, whatever its rate, among the calculated solids and this network's gases, by rev-vdW-DF2's free energy at 300 °C.", "Sc(acac)3": {"reaction": "27/2 ScSi(s) + Sc(acac)3(g) → 2 Sc2O3(s) + 21/2 ScH2(s) + 27/2 SiC(s) + 3/2 C(s)", "electronic energy, and free energy at 200, 300 and 400 °C with each gas at 1 bar, in eV": {"rev-vdW-DF2": [-24.9, -23.74, -23.03, -22.34], "r²SCAN+rVV10": [-27.72, -26.56, -25.86, -25.16], "optB88-vdW": [-27.28, -26.12, -25.41, -24.72], "RPBE": [-14.41, -13.25, -12.54, -11.85]}, "agreement": "The functionals agree on the sign at 300 °C, where they differ by up to 13.32 eV, or 61% of its mean size."}, "Si2H6": {"reaction": "Si2H6(g) → 2 Si(s) + 3 H2(g)", "electronic energy, and free energy at 200, 300 and 400 °C with each gas at 1 bar, in eV": {"rev-vdW-DF2": [-0.58, -1.56, -1.74, -1.92], "r²SCAN+rVV10": [-0.48, -1.46, -1.64, -1.82], "optB88-vdW": [-1.49, -1.67, -1.86], "RPBE": [-0.12, -1.1, -1.28, -1.46]}}}, "decomposition_in_the_gas": {"method": "Single points in Gaussian bases in our DFT code, on PBE0-D3(BJ) structures, for the single steps that a search with the learned potential OrbMol-v2 found likeliest. Saddles have transition-state theory's rates, and bonds that break without one a ceiling, from rejoining at every collision. The rates are for 10 Pa of the vapour in 100 Pa of N2, and are forward ones alone, so less is lost where the products rejoin. Surfaces, chains and routes of several steps aren't counted, and can be far faster. Against 5 measured rates of silanes' and aluminium alkyls' eliminations at high pressure, the rates were off by a mean factor of 18.1 in ωB97M-V, 19.8 in PBE0-D3(BJ) and 86.0 in r²SCAN-D4. As free-energy barriers, in ωB97M-V, 8 differences between them of over 0.2 eV (0.68 on average) were 29% off, and 100% had the right sign. So ωB97M-V missed our pass mark (tenfold, with differences under 50% off and 85% right in sign). No transition metal's rate was checked, nor the slowing at low pressure. These rates aren't in the simulation.", "Sc(acac)3": {"fastest_at_400_°C": "Sc(acac)3 → Sc(CH3C(O)CHC(CH2)O)(acac) + Hacac", "log10 of a ceiling on the calculated channels' forward rate per second at 200, 300 and 400 °C": {"ωB97M-V": [-12.7, -7.0, -3.0], "PBE0-D3(BJ)": [-10.7, -5.3, -1.6], "r²SCAN-D4": [-11.4, -6.0, -2.1], "ωB97M(2)": [-13.0, -7.3, -3.2]}}, "Si2H6": {"fastest_at_400_°C": "Si2H6 → SiH4 + SiH2", "doubts": ["Some of these results are doubtful; see the notes after them."], "log10 of the calculated channels' forward rate per second at 200, 300 and 400 °C": {"ωB97M-V": [-7.6, -3.8, -1.2], "PBE0-D3(BJ)": [-9.8, -5.4, -2.5], "r²SCAN-D4": [-9.9, -5.5, -2.6], "ωB97M(2)": [-8.0, -4.1, -1.5], "CCSD(T)": [-8.0, -4.1, -1.5]}, "notes_on_the_results": {"doubts": ["This molecule is one of the check's. At 327 °C and high pressure, ωB97M-V's rate for single molecules is 25 times too fast."]}}}}, "simulated_growth": {"about": "Simulated every 25 °C. Growth is the metal's atoms a nm² in the last cycle, and counts from 0.15. It's unlimited, as in chemical vapour deposition, if it's over 30 or if a dose of the precursor by itself still deposits over a quarter as much after 200 to 1,900 s of it, on the shared steps, which lack any traps or routes that this cycle's add. That deposit may then still be changing, by tenfold or more. What one reactant deposits otherwise is named at about that share, and etching is a net loss of the metal. Such rates assume an endless supply of gas. Self-limited growth needn't be saturated, since the cycle may clear the residues that stop a reactant by itself. A window is where growth is self-limited, the metal's share of the deposit is within 9 at.% of the film's, the precursor doesn't go on depositing with its residues, and no foreign solid is named. One is named only if it's favoured at the end of every dose (in unlimited growth, of the precursor's), among the elements and the incomplete set of compounds, nearly all binary, that were calculated. The face also has to hold over one atom a nm² of each of its foreign elements, even if only in whole ligands, so a solid may be favoured within a window too. Of several, the one that gains most for each of its atoms is named, though another may be more stable. All four functionals put every checked deposition from a halide, a carbonyl or RuO4 too far uphill, by about half of its enthalpy's mean size, so a lack of growth, or etching, may be false even where they agree.", "doubt": "As the precursor lands, a ligand already lets go of much of its hold on the metal, so its binding includes that, and its first barriers aren't those of the whole molecule. Whether a search finds such a form is partly chance, and can make similar precursors' binding differ by over 2 eV. The precursor's carbon has no sink in the model's main runs, so any that stays shuts the face, and limits the growth by assumption. A lack of deposition by the precursor alone, or a window's upper end, is therefore no sign that it's stable. In the other limit, if its carbon can also become graphite with no barrier, which may be too easy, the precursor alone still stops up to 650 °C in rev-vdW-DF2. Other residues, or fragments that don't reach bare C, can still shut the face, so that is no sign of stability either.", "rev-vdW-DF2": {"outcomes": {"50 °C": "no growth of ScSi, with solid Sc2O3 favoured", "75 to 250 °C": "no growth of ScSi, with solid SiC favoured", "275 to 375 °C": "no growth of ScSi, with solid C favoured", "400 to 650 °C": "no growth of ScSi, with solid SiC favoured"}, "°C": [100, 150, 200, 250, 300, 350, 400], "Sc in a cycle": [0, 0, 0, 0, 0, 0, 0], "Si in a cycle": [0, 0, 0, 0, 0, 0, 0], "Sc from the precursor alone, with no sink for its carbon": [0, 0, 0, 0, 0, 0, 0], "Sc from the precursor alone, if its residues can form solids, and its carbon graphite, with no barrier": [0, 0, 0, 0, 0, 0, 0], "C left in broken ligands by its first dose": [10, 10, 10, 10, 10, 10, 10], "at_400_°C_where_the_cycles_give_no_growth": {"left_on_each_nm2": {"Si*": 18, "O*": 1.1, "Sc(CH3C(O)CHC(CH2)O)(acac)*": 1.0, "CCCC*": 0.99}, "most_limiting_step": "Sc(CH3C(O)CHC(CH2)O)* → Sc* + CH3C(O)CHC(CH2)O*, in the dose and purge of Si2H6. Its barrier on the bare face is 1.90 eV. Made ten times faster both ways, it raises the growth a few cycles later from 0.0002 to 0.00072, the most of 18 tried that pile up no residue. Over the last 20 of 200 more cycles the mean growth is 0.00093 with that haste, and 0.00041 without. It makes a bare adatom, which real growth may not need."}}, "r²SCAN+rVV10": {"outcomes": {"50 °C": "no growth of ScSi, with solid Sc2O3 favoured", "75 to 650 °C": "no growth of ScSi, with solid SiC favoured"}, "°C": [100, 150, 200, 250, 300, 350, 400], "Sc in a cycle": [0, 0, 0, 0, 0, 0, 0], "Si in a cycle": [0, 0, 0, 0, 0, 0, 0], "Sc from the precursor alone, with no sink for its carbon": [0, 0, 0, 0, 0, 0, 0], "Sc from the precursor alone, if its residues can form solids, and its carbon graphite, with no barrier": [0, 0, 0, 0, 0, 0, 0], "C left in broken ligands by its first dose": [10, 10, 10, 10, 10, 10, 10], "at_400_°C_where_the_cycles_give_no_growth": {"left_on_each_nm2": {"Si*": 16, "Sc(CH3C(O)CHC(CH2)O)(acac)*": 1.0, "CH2C(O)CHC(CH2)O*": 0.94, "O*": 0.12}}}, "optB88-vdW": {"outcomes": {"50 to 75 °C": "no growth of ScSi, with solid Sc2O3 favoured", "100 to 250 °C": "no growth of ScSi, with solid SiC favoured", "275 to 375 °C": "no growth of ScSi, with solid C favoured", "400 to 650 °C": "no growth of ScSi, with solid SiC favoured"}, "°C": [100, 150, 200, 250, 300, 350, 400], "Sc in a cycle": [0, 0, 0, 0, 0, 0, 0], "Si in a cycle": [0, 0, 0, 0, 0, 0, 0], "Sc from the precursor alone, with no sink for its carbon": [0, 0, 0, 0, 0, 0, 0], "Sc from the precursor alone, if its residues can form solids, and its carbon graphite, with no barrier": [0, 0, 0, 0, 0, 0, 0], "still_changing_in_the_last_cycle": "450 °C", "C left in broken ligands by its first dose": [10, 10, 10, 10, 10, 10, 10], "at_400_°C_where_the_cycles_give_no_growth": {"left_on_each_nm2": {"Si*": 16, "Sc(CH3C(O)CHC(CH2)O)(acac)*": 1.0, "O*": 0.69, "CCCC*": 0.66}, "most_limiting_step": "Sc(CH3C(O)CHC(CH2)O)* → Sc* + CH3C(O)CHC(CH2)O*, in the dose and purge of Si2H6. Its barrier on the bare face is 1.86 eV. Made ten times faster both ways, it raises the growth a few cycles later from 2.1e-08 to 1.6e-07, the most of 34 tried that pile up no residue. Over the last 20 of 200 more cycles the mean growth is 5.2e-07 with that haste, and 7.5e-08 without. It makes a bare adatom, which real growth may not need."}}, "RPBE": {"outcomes": {"50 to 75 °C": "no growth of ScSi, with solid Sc2O3 favoured", "100 to 200 °C": "no growth of ScSi, with solid SiC favoured", "225 to 325 °C": "no growth of ScSi, with solid C favoured", "350 to 650 °C": "no growth of ScSi, with solid SiC favoured"}, "°C": [100, 150, 200, 250, 300, 350, 400], "Sc in a cycle": [0, 0, 0, 0, 0, 0, 0], "Si in a cycle": [0, 0, 0, 0, 0, 0, 0], "Sc from the precursor alone, with no sink for its carbon": [0, 0, 0, 0, 0, 0, 0], "Sc from the precursor alone, if its residues can form solids, and its carbon graphite, with no barrier": [0, 0, 0, 0, 0, 0, 0], "still_changing_in_the_last_cycle": "550 °C", "C left in broken ligands by its first dose": [10, 10, 10, 10, 10, 9.9, 9.3], "at_400_°C_where_the_cycles_give_no_growth": {"left_on_each_nm2": {"Si*": 14, "O*": 1.1, "Sc(CH3C(O)CHC(CH2)O)(acac)*": 1.0, "CCCC*": 0.91}, "most_limiting_step": "Sc(CH3C(O)CHC(CH2)O)(acac)* → Sc(acac)* + CH3C(O)CHC(CH2)O*, in the dose and purge of Si2H6. Its barrier on the bare face is 2.55 eV. Made ten times faster both ways, it raises the growth a few cycles later from 1.3e-05 to 0.00013, the most of 1 tried that pile up no residue. Over the last 20 of 200 more cycles the mean growth is 0.00013 with that haste, and 1.3e-05 without."}}, "rev-vdW-DF2, if every adsorbate crowds every other": {"50 to 100 °C": "no growth of ScSi, with solid Sc2O3 favoured", "125 to 150 °C": "no growth of ScSi, with solid SiC favoured", "175 to 200 °C": "no growth of ScSi, with solid C favoured", "225 to 550 °C": "no growth of ScSi, with solid SiC favoured", "575 to 600 °C": "no growth of ScSi, with solid Sc2O3 favoured", "625 to 650 °C": "no growth of ScSi"}}, "one_simulated_cycle": {"about": "Cycle 100 of rev-vdW-DF2's simulation at 400 °C, on each nm². Only the largest amounts are given.", "doses": [{"dose": "Sc(acac)3", "gases_given_off_less_taken_up": {}, "left_after_its_purge": {"Si*": 18, "O*": 1.0, "Sc(CH3C(O)CHC(CH2)O)(acac)*": 1.0, "CCCC*": 0.99}, "change_in_solids": {}}, {"dose": "Si2H6", "gases_given_off_less_taken_up": {}, "left_after_its_purge": {"Si*": 18, "O*": 1.1, "Sc(CH3C(O)CHC(CH2)O)(acac)*": 1.0, "CCCC*": 0.99}, "change_in_solids": {}}]}, "simulated_window_up_to_400_°C": {"rev-vdW-DF2": "none", "r²SCAN+rVV10": "none", "optB88-vdW": "none", "RPBE": "none", "agreement": "No functional has one.", "rev-vdW-DF2, if every adsorbate crowds every other": "none"}}